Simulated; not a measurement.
{"formula": "NiSeO4", "space_group": "Pmn2_1", "property": "band gap and magnetic moments under pressure", "method": {"name": "r²SCAN+U (U = 2.4 eV on Ni), from cells of slightly less and more volume with the shape and atoms relaxed, at 0 K", "program": "dft", "known_error": "In our tests of r²SCAN on nine mostly stiff crystals without moments, the gap's dE/d ln V was on average 1.0 eV from the measured one and its dE/dP 7 meV per GPa, though a soft crystal's error per GPa can be many times that, and those tests say nothing of a magnet's slopes."}, "notes": ["The remaining notes are on the crystal's structure and ground state.", "In our tests on oxides of divalent Mn or Ni, the gap in r²SCAN with a U was mostly too narrow, by up to 1.8 eV.", "r²SCAN+U can choose the wrong magnetic order, or give one to a crystal that really has none."], "structure": {"cell": {"a": 5.84, "b": 4.914, "c": 4.773}, "sites": [["Ni", "2a", 0, 0.0447, 0], ["Se", "2a", 0, 0.6516, 0.4249], ["O", "2a", 0, 0.3392, 0.319], ["O", "2a", 0, 0.685, 0.7644], ["O", "4b", 0.2183, 0.8251, 0.2802]], "relaxed_in": "r²SCAN+U (U = 2.4 eV on Ni)", "starting_structure": "a calculated one from the Alexandria database"}, "values": {"gap_slope_with_pressure_meV_per_GPa": 13.9, "gap_slope_with_log_volume_eV": -1.22, "least_direct_gap_slope_with_log_volume_eV": -1.8, "log_moment_slope_with_log_volume": 0.02, "hydrostatic_bulk_modulus_GPa": 87.9}, "ground_state": {"method": "r²SCAN+U", "program": "dft", "energy_above_hull_meV_per_atom": 56, "band_gap_eV": 3.5, "magnetic_order": "antiferromagnetic"}, "notes_on_the_results": {"notes": ["With 2% less and more volume (steps of 0.02 in ln V), and the shape and atoms relaxed, in the same magnetic order, the pressure changes by +1.86 and −1.65 GPa, which is a bulk modulus of 87.9 GPa. Each 1% of volume changes a by 0.35%, b by 0.37% and c by 0.28%.", "The r²SCAN+U gap changes by +23 meV when squeezed and by −26 meV when stretched, so dE/d ln V is −1.22 eV and dE/dP is 13.9 meV per GPa.", "The least direct gap changes by +35 meV when squeezed and by −37 meV when stretched, so its dE/d ln V is −1.80 eV and its dE/dP is 20.5 meV per GPa.", "The integral of the spin density's size, which is 0.33 μB per atom, changes by −0.04% when squeezed and by +0.04% when stretched, so d ln m/d ln V is 0.02.", "The remaining notes are on the crystal's structure and ground state.", "The crystal lies 56 meV per atom above another structure of this formula, a measured one (COD 1537319) in space group Cmcm."]}, "run_times": {"this_property": ["r²SCAN+U relaxation in a fixed cell, 6 runs (24 atoms, 144 k-points, spin-polarised): from 44 s to 97 s (both of those: 4 steps) on 16 vCPUs (Intel Xeon), summing to 6.5 min.", "r²SCAN+U single point with band energies, 3 runs (24 atoms, 144 k-points, bands at 73 k-points, spin-polarised): 56 to 64 s each on 16 vCPUs (Intel Xeon), summing to 3.0 min.", "Together these used 2.5 vCPU-hours."]}}